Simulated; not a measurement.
{"formula": "LiYGe2O6", "space_group": "C2/c", "property": "relaxed structure and formation energy", "method": {"name": "r²SCAN", "program": "dft", "known_error": "On oxides and halides in our tests, it missed measured formation enthalpies by 0.07 eV per atom and volumes by 1% on average. Its competing phases and elements may have used any of our builds. Put on one zero, their energies agreed within 0.13 meV per atom in nine of ten, but about one magnetic run in fifty ended in another state."}, "notes": ["A learned potential took the relaxation's first steps, and DFT finished it. No distortion of lower symmetry was looked for, except any that an order of spins or orbitals brings, so the crystal may be unstable against one.", "The hull is built from a list of measured and predicted phases of these elements, in the same method. Most of those were relaxed by a learned potential and then loosely by DFT, which in a few left the potential's cell as it was.", "In our tests the cohesive energies of 22 transition metals missed by 0.4 eV per atom on average, and a compound carries its elements' errors in proportion.", "A label such as O1 counts that element's sites, in the structure's order.", "The formation energy is relative to bcc Li, hcp Y (ferromagnetic in r²SCAN, unlike the real metal; the moments lower that metal by about 40 meV per Y atom), diamond Ge and O₂ molecules.", "Our list of phases has no other structure of this formula, so none was compared.", "The gap in r²SCAN is typically 20 to 30% too narrow, by our tests."], "values": {"formation_energy_eV_per_atom": -2.44, "energy_above_hull_meV_per_atom": 43, "cohesive_energy_eV_per_atom": 5.49, "band_gap_eV": 4.43, "gap_is_direct": false, "least_direct_gap_eV": 4.56, "density_g_per_cm3": 4.33, "volume_Å3_per_atom": 12.94, "magnetic_order": "none", "dimensions_of_bonding": 3, "is_polar": false, "nearest_neighbours_Å": {"Ge–O": 1.72, "Li–O": 1.96, "Y–O": 2.19}, "neighbours": {"Li": "4 O (2 at 1.96 and 2 at 2.05 Å) [LiO₄, with angles of 91, 94, 98 and 163°]", "Y": "6 O (2 at 2.19, 2 at 2.26 and 2 at 2.36 Å) [YO₆ octahedron, angles 77 to 109°]", "Ge": "4 O (1 at 1.72, 2 at 1.76 and 1 at 1.78 Å) [GeO₄ tetrahedron, angles 105 to 116°]", "O1": "1 Ge at 1.72 Å, 1 Li at 1.96 Å and 1 Y at 2.19 Å", "O2": "1 Ge at 1.76 Å, 1 Li at 2.05 Å and 2 Y at 2.26 and 2.36 Å", "O3": "2 Ge at 1.76 and 1.78 Å (134° apart)"}, "shortest_distances_of_other_pairs_Å": {"Li–Y": 3.03, "Li–Ge": 3.22, "Ge–Ge": 3.26, "Y–Ge": 3.53, "Y–Y": 3.58}, "lowest_mixture_of_other_formulas": [{"formula": "Y2Ge2O7", "space_group": "Fd-3m", "share_of_atoms": 0.55, "formation_energy_eV_per_atom": -2.854, "structure_is_from": "the Materials Project"}, {"formula": "Li2GeO3", "space_group": "C2/c", "share_of_atoms": 0.3, "formation_energy_eV_per_atom": -2.133, "structure_is_by_analogy": true}, {"formula": "GeO2", "space_group": "P4_2/mnm", "share_of_atoms": 0.15, "formation_energy_eV_per_atom": -1.818, "structure_is_from": "the Materials Project"}], "energy_above_that_mixture_meV_per_atom": 43}, "structure": {"cell": {"a": 10.124, "b": 9.638, "c": 5.657, "beta": 110.3}, "sites": [["Li", "4e", 0, 0.2271, 0.25], ["Y", "4e", 0, 0.8862, 0.25], ["Ge", "8f", 0.1936, 0.4164, 0.7091], ["O", "8f", 0.1193, 0.2577, 0.6025], ["O", "8f", 0.1209, 0.0787, 0.1643], ["O", "8f", 0.1388, 0.4584, 0.9671]], "relaxed_in": "r²SCAN", "before_relaxation": {"source": "a calculated one from the Alexandria database", "space_group": "C2/c", "cell": {"a": 10.304, "b": 9.732, "c": 5.716, "beta": 110.13}, "sites": [["Li", "4e", 0, 0.23, 0.25], ["Y", "4e", 0, 0.8857, 0.25], ["Ge", "8f", 0.1958, 0.4163, 0.7124], ["O", "8f", 0.1192, 0.2586, 0.6054], ["O", "8f", 0.1198, 0.0793, 0.1626], ["O", "8f", 0.1408, 0.4579, 0.9707]]}}, "notes_on_the_results": {"notes": ["Through its 4 O, Li shares edges with 3 Y, and corners with 4 Ge. Through its 6 O, Y shares edges with 3 Li and 2 Y, and corners with 6 Ge. Through its 4 O, Ge shares corners with 2 Li, 3 Y and 2 Ge (Ge–O–Ge 134°).", "The Li₂GeO₃ in the mixture lies 5 meV per atom below a measured form, which is in space group Cmc2_1 (COD 8103600).", "No moments survive from a start with parallel spins.", "The band gap is indirect, from the zone-boundary point k = (0, 1, 0) to Γ. The least direct gap lies at Γ. Here k is in the reciprocal axes of the conventional cell."]}, "run_times": {"relaxation_and_ground_state": ["The learned potential PET-MAD, first guess at the structure, which DFT may not use (20 atoms): 11 s on 4 vCPUs (AMD EPYC).", "r²SCAN single point (20 atoms, 36 k-points, spin-polarised): 19 s on 4 vCPUs (Intel Xeon).", "r²SCAN single point (20 atoms, 168 k-points): 5 s on 16 vCPUs (AMD EPYC).", "r²SCAN relaxation (20 atoms, 36 k-points, 6 steps): 5 s on 16 vCPUs (AMD EPYC).", "r²SCAN single point with band energies (20 atoms, 36 k-points, bands at 87 k-points): 6 s on 16 vCPUs (AMD EPYC).", "r²SCAN single point with band energies (20 atoms, 36 k-points, bands at 10 k-points): 18 s on 4 vCPUs (Intel Xeon).", "Together these used 7.5 vCPU-minutes."]}}